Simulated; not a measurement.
{"series": "A molecule parts over two of the surface's atoms (the proton's relay: none; the surface: fluorinated monoclinic HfO₂(001), with 7.6 bridging F per nm²; the site: 1; the cation's halogens: F₂; the atoms to which its halves are drawn: Hf and O)", "what_changes": "the etchant", "about": "These values are gathered from the members' own records, and the series may have further members that aren't given here. A pair of members is compared in the methods that have both. The methods disagree on it if two put it in opposite orders, each by more than any stated margin, and it's otherwise too close to tell if one is within that margin. Signs are counted likewise. A percentage is null where the mean size is within the margin. Agreement between methods doesn't show that they're right.", "quantities": [{"quantity": "the largest rise on the whole way from the reactants to the products, any desorption included, in eV", "methods_and_checks": ["Plane-wave PAW DFT on slabs in the DFT code, with no zero-point terms. A learned potential proposed the structures, r²SCAN+rVV10 converged them, and any other method is a single point on those. This sort of step hasn't been checked against measurements. Where 17 saddles from the same search were set against experiments, mostly for small molecules on silicon and metals, r²SCAN+rVV10's energy from the gas was off by 0.38 eV on average (70% of their mean size), and too low in 16. RPBE has no dispersion term, so can put a state that dispersion binds, as it does a large adsorbed molecule, far too high. The methods' agreement is therefore also counted without it."], "members": [{"member": "HCl", "note": "No saddle was found. Its own record lists a doubt.", "r²SCAN+rVV10": 0.0}, {"member": "HF", "note": "No saddle was found. Its own record lists a doubt.", "r²SCAN+rVV10": 0.0}]}, {"quantity": "the reaction energy, in eV", "methods_and_checks": ["Plane-wave PAW DFT on slabs in the DFT code, with no zero-point terms. A learned potential proposed the structures, r²SCAN+rVV10 converged them, and any other method is a single point on those. This sort of step hasn't been checked against measurements. Where 17 saddles from the same search were set against experiments, mostly for small molecules on silicon and metals, r²SCAN+rVV10's energy from the gas was off by 0.38 eV on average (70% of their mean size), and too low in 16. RPBE has no dispersion term, so can put a state that dispersion binds, as it does a large adsorbed molecule, far too high. The methods' agreement is therefore also counted without it."], "members": [{"member": "HCl", "note": "Its own record lists a doubt. Its path ends as *HfF₂–Cl + H (on 1 O).", "r²SCAN+rVV10": -1.43, "HSE06-D3(BJ)": -1.44, "rev-vdW-DF2": -1.18, "RPBE": -0.61, "ωB97M-V": -1.47}, {"member": "HF", "note": "Its own record lists a doubt. Its path ends as *HfF₂–F + H (on 1 O).", "r²SCAN+rVV10": -1.67, "HSE06-D3(BJ)": -1.54, "rev-vdW-DF2": -1.43, "RPBE": -0.99, "ωB97M-V": -1.66}], "agreement": {"margin": 0.03, "all methods but RPBE": {"on_each_member's_sign": {"agree": 2, "disagree": 0}, "on_each_pair's_order": {"agree": 1, "disagree": 0}}, "all methods": {"on_each_member's_sign": {"agree": 2, "disagree": 0}, "on_each_pair's_order": {"agree": 1, "disagree": 0}}, "HSE06-D3(BJ) against r²SCAN+rVV10": {"on_each_member's_sign": {"agree": 2, "disagree": 0}, "on_each_pair's_order": {"agree": 1, "disagree": 0}, "mean_difference": 0.06, "mean_absolute_difference_as_percent_of_the_mean_size": 4.5, "mean_absolute_difference_in_changes_between_members_as_percent_of_their_mean_size": 58.3}, "rev-vdW-DF2 against r²SCAN+rVV10": {"on_each_member's_sign": {"agree": 2, "disagree": 0}, "on_each_pair's_order": {"agree": 1, "disagree": 0}, "mean_difference": 0.245, "mean_absolute_difference_as_percent_of_the_mean_size": 15.8, "mean_absolute_difference_in_changes_between_members_as_percent_of_their_mean_size": 4.2}, "ωB97M-V against r²SCAN+rVV10": {"on_each_member's_sign": {"agree": 2, "disagree": 0}, "on_each_pair's_order": {"agree": 1, "disagree": 0}, "mean_difference": -0.015, "mean_absolute_difference_as_percent_of_the_mean_size": 1.6, "mean_absolute_difference_in_changes_between_members_as_percent_of_their_mean_size": 20.8}, "RPBE against r²SCAN+rVV10": {"on_each_member's_sign": {"agree": 2, "disagree": 0}, "on_each_pair's_order": {"agree": 1, "disagree": 0}, "mean_difference": 0.75, "mean_absolute_difference_as_percent_of_the_mean_size": 48.4, "mean_absolute_difference_in_changes_between_members_as_percent_of_their_mean_size": 58.3}}}]}